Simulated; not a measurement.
{"formula": "Na2CrH2F8", "space_group": "C2/m", "property": "lattice thermal conductivity", "of": {"temperature_K": 300}, "method": {"name": "the phonons' Boltzmann equation with three-phonon, four-phonon and isotope scattering but none by spins, and wave-like tunnelling between branches, on forces from r²SCAN+U", "program": "The DFT code, phono3py 4.13 and FourPhonon 1.3, with our own scripts for the force constants", "known_error": "In our tests near 300 K, some in PBEsol, crystals that were too anharmonic for this method or had imaginary modes came out at 0.3 to 4 times the measured value."}, "notes": ["The crystal is taken as perfectly ordered, and any mixing of its elements on one kind of site, as in a solid solution, would usually lower the conductivity, and greatly if their masses differ widely.", "The forces are those of the ferromagnetic state that was calculated, at 0 K. Heat that the spins carry is left out, and so is their scattering of phonons. That scattering would lower the lattice's part, above all where the spins are disordered. In our test at 300 K, MnF₂, MnO and MnTe, and NiO and Fe₂O₃ with a U, came out at 0.7 to 1.4 times their measured conductivities, but Cr₂O₃ at 3.4 times.", "An element's sites are numbered in the order in which the structure lists them.", "Wavevectors q are in the reciprocal axes of the conventional cell.", "The remaining notes are on the crystal's structure and ground state.", "In our tests on five chlorides and bromides, the gap in r²SCAN with a U was up to 1.5 eV too narrow. We have tested no fluoride, whose gap may be several eV too narrow.", "r²SCAN+U can choose the wrong magnetic order, or give one to a crystal that really has none."], "caution": "Some of these results are doubtful; see the notes after them.", "structure": {"cell": {"a": 7.347, "b": 7.891, "c": 5.361, "beta": 115.1}, "sites": [["Na", "4g", 0, 0.2622, 0], ["Cr", "2c", 0, 0, 0.5], ["H", "4i", 0.3446, 0, 0.2768], ["F", "4i", 0.142, 0, 0.2784], ["F", "4i", 0.4577, 0, 0.2298], ["F", "8j", 0.1606, 0.1618, 0.7236]], "relaxed_in": "r²SCAN+U (U = 1 eV on Cr)", "starting_structure": "a calculated one from the Materials Project"}, "values": {"conductivity_W_per_m_K": null}, "ground_state": {"method": "r²SCAN+U", "program": "dft", "energy_above_hull_meV_per_atom": 0, "magnetic_order": "ferromagnetic", "kind_of_order_is_decided_in_this_method": false}, "notes_on_the_results": {"notes": ["The conductivity isn't settled, since the calculation gives its phonons a mean width of 8.7% of their frequencies, which is too wide for the method, whose limit is 8%. That width may be the method's error, since the crystal has stiff bonds, with phonons up to 3309 cm⁻¹, and where such bonds swing, as in a molecular ion, this method can overstate four-phonon scattering. Without four-phonon scattering, whose calculated rates are unsure once they are so high, the mean width would be 4.8%. The fitted force constants give no imaginary phonon.", "The solution itself came to 1.35 W/(m K), as a mean over directions. That and the figures below may be far off, and count as no values. In our tests, crystals that were too anharmonic mostly came out at 0.4 to 0.9 times their measured conductivities, but CuI at 4 times. The force constants were fitted to the forces in 108 randomly displaced supercells, with Born charges found by perturbation theory with PBEsol+U, on the crystal as relaxed in that, with a U of 2.8 eV on Cr.", "By direction, the solution came to 1.57 W/(m K) along a, 1.15 along b and 1.44 along c, and its principal values are 1.15, 1.31 and 1.60. The lowest lies along b.", "The heat capacity is 2.88 MJ/(m³ K). In displacements as large as classical thermal motion's, the cubic forces are 24% of the harmonic ones. The strongest bonds set that figure, which says little of a loosely held atom. Over all the modes, most of which carry little heat, the phonons' widths are on average 8.7% of their frequencies, and would be 4.8% without four-phonon scattering. Four-phonon collisions make 20% of the scattering of those that carry the heat.", "Half of the heat is carried by phonons below 56 cm⁻¹, and nine tenths below 206, in a spectrum that reaches 3309 and whose widest gap runs from 916 to 3176. Half is carried by free paths of over 6.6 nm, in modes that hold 0.88% of the heat capacity. Half is carried by phonons that are faster than 2.5 km/s, and half by those that live longer than 2.3 ps. These medians follow whichever modes still carry the heat, so more scattering can raise them.", "By frequency, in steps of 100 cm⁻¹ from zero, the shares of the heat are 79, 11, 3, 0, 0 and 3%, with 3% above 600. By branch, counted from the lowest at each wavevector, the first 6 carry 23, 30, 23, 2, 2 and 3%, and the other 33 together 17%.", "These are the 8 modes with the largest shares of the heat on this mesh of 630 wavevectors, each with its number of equivalent wavevectors, its frequency, speed and lifetime, and their joint share: branch 3 at q = (0, 0, 1/9), ×2, 36 cm⁻¹, 4.7 km/s, 10 ps, 3.7%; branch 3 at q = (1/7, 0, −1/9), ×2, 40 cm⁻¹, 4.8 km/s, 7.1 ps, 2.7%; branch 2 at q = (1/7, 0, 0), ×2, 20 cm⁻¹, 2.8 km/s, 18 ps, 2.3%; branch 3 at q = (1/7, 0, 0), ×2, 37 cm⁻¹, 5.0 km/s, 4.9 ps, 1.9%; branch 3 at q = (1/7, 1/5, 0), ×4, 47 cm⁻¹, 4.2 km/s, 3.3 ps, 1.8%; branch 2 at q = (0, 1/5, 0), ×2, 27 cm⁻¹, 3.0 km/s, 9.0 ps, 1.7%; branch 1 at q = (1/7, 0, −1/9), ×2, 22 cm⁻¹, 2.8 km/s, 13 ps, 1.7%; branch 3 at q = (0, 1/5, 0), ×2, 37 cm⁻¹, 4.2 km/s, 4.4 ps, 1.6%. The modes nearest Γ also stand for the longer waves that the mesh misses, so their shares, and those of the lowest frequencies, depend on the mesh. The four-phonon rates are sampled at random, so the lifetime and share of a mode that is scattered mostly that way can be far off.", "It would be 23% higher without four-phonon scattering, the same with one isotope of each element, and the same by relaxation times. Tunnelling between modes gives 29% of it, or 0.40 W/(m K), which is left out of the shares of the heat above. Our own correction for the longest sound waves, which phono3py's mesh samples poorly, gives 10% of the conductivity. In grains of 100 nm, whose walls scatter every phonon, it is 1.24 W/(m K), or 92% as much. That includes 0.40 W/(m K) of tunnelling, which was calculated again with the walls' scattering added to the modes' widths. Of the heat in those grains, tunnelling aside, half is carried below 61 cm⁻¹ and nine tenths below 234, and the lowest three branches carry 74%. With tunnelling, the conductivity within such a grain is 1.44 W/(m K) along a, 1.07 along b and 1.31 along c. Tunnelling isn't calculated again for the mean values without four-phonon scattering and with one isotope of each element, but is held at 0.40 W/(m K).", "By the fitted force constants, the lowest optical mode at Γ is 83 cm⁻¹, with 96% of its kinetic energy on F (50% on F3 and 45% on F1); and the lowest mode of the waves that double the cell, at the zone-boundary point q = (1, 0, 0), is 65 cm⁻¹, with 67% of its kinetic energy on F (29% on F2 and 27% on F3), 20% on Cr and 12% on Na. A mode can be low because its atoms are heavy, so these shares needn't show which atom is held most loosely.", "At 300 K its phonons are strongly damped. Heat then also shifts their frequencies, which is left out, and can change the value by a third or more. The widths and the four-phonon share may be too high, and the conductivity too low, since the crystal has stiff bonds, with phonons up to 3309 cm⁻¹, and where such bonds swing, as in a molecular ion, this method can overstate four-phonon scattering. Hydrogen's zero-point motion is large, and its effect on the force constants is left out. In our test, r²SCAN gave LiH 1.5 times its measured conductivity, and NaH 3 times a pressed pellet's.", "A separate calculation of its harmonic spectrum, by frozen waves, found no imaginary mode at its own wavevectors.", "The remaining notes are on the crystal's structure and ground state.", "The magnetic order is undecided, since the lowest states are too close to rank with confidence.", "The gap depends on the order: in r²SCAN+U and on the same k-points, another state, with opposed spins and no net moment, has a gap that is 0.07 eV wider."]}, "run_times": {"this_property": ["Drawing of randomly displaced supercells: 3 s on 4 vCPUs (Intel Xeon).", "r²SCAN+U single point, 112 runs (spin-polarised): from 11 s (39 atoms, 12 k-points) to 88 s (65 atoms, 36 k-points) on 16 vCPUs (AMD EPYC), summing to 46 min.", "PBEsol+U single point, 4 runs (13 atoms, spin-polarised): from 7 s to 10 s (both of those: 75 k-points) on 4 vCPUs (AMD EPYC), summing to 32 s.", "PBEsol+U single point (13 atoms, 288 k-points, spin-polarised): 10 s on 16 vCPUs (AMD EPYC).", "PBEsol+U search for the lowest filling of the orbitals, 2 runs (13 atoms, 18 k-points, spin-polarised, light settings): 4 to 37 s each on 4 vCPUs (AMD EPYC).", "PBEsol+U relaxation (13 atoms, 75 k-points, spin-polarised, 7 steps): 11 s on 16 vCPUs (AMD EPYC).", "PBEsol+U single point with band energies, 2 runs (13 atoms, 288 k-points, spin-polarised): 13 s (bands at 125 k-points) and 14 s (bands at 44 k-points) on 16 vCPUs (AMD EPYC).", "PBEsol+U DFPT permittivity and Born charges with their ground state (13 atoms, 160 k-points, further k-points of its own for the field's response, spin-polarised): 30 s on 16 vCPUs (AMD EPYC).", "phono3py and FourPhonon, phonon Boltzmann transport with three-phonon scattering and randomly sampled four-phonon processes, after a fit of force constants to given forces (13 atoms, 630 three-phonon q-points): 4.0 min on 16 vCPUs (AMD EPYC).", "Together these used 14 vCPU-hours."]}}